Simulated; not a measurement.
{"formula": "Mg5Zn3", "space_group": "P6_3/mcm", "property": "Bader charges", "method": {"name": "r²SCAN, with Bader's analysis of the density", "program": "our DFT code", "known_error": "In our tests on over 100 crystals, our DFT code's and VASP's mean charges of an element differed by 0.01 e in the median, and by about 0.3 e at most, in perchlorates, where our DFT code's match a calculation with all the electrons."}, "notes": ["Sites are numbered by element in the order of the structure's list, and are given only where an element's atoms differ by 0.05 e or more.", "A Bader charge is not an oxidation state: in a salt it's usually smaller, and in an alloy it also counts how the atoms share the space.", "Our own script averages the atoms' charges, and gives any maximum of the density on a bond between two like atoms of a non-metal or metalloid to those atoms.", "Electrons between the atoms, as in an electride, count as an atom's unless the density has a maximum there."], "caution": "The crystal's structure or ground state is in some doubt; see the notes after the results.", "structure": {"cell": {"a": 7.926, "c": 5.634}, "sites": [["Mg", "4d", "1/3", "2/3", 0], ["Mg", "6g", 0.2469, 0, 0.25], ["Zn", "6g", 0.6017, 0, 0.25]], "relaxed_in": "r²SCAN", "starting_structure": "a calculated one, made by putting other elements into a structure from the Materials Project or the Crystallography Open Database and relaxing it with the learned potential PET-OMat"}, "values": {"mean_charges_e": {"Mg": 1.44, "Zn": -2.39}, "charges_of_unlike_sites_e": {"Mg1": 1.49, "Mg2": 1.4}, "mean_basin_volumes_Å3": {"Mg": 8.0, "Zn": 37.8}}, "ground_state": {"method": "r²SCAN", "program": "our DFT code", "energy_above_hull_meV_per_atom": 31, "magnetic_order": "none"}, "notes_on_the_results": {"notes": ["The remaining notes are on the crystal's structure and ground state.", "Learned potentials relaxed some other structures of this formula and put them higher, and DFT didn't calculate them, so one may still be lower."]}, "run_times": {"this_property": ["Our DFT code, r²SCAN single point with Bader charges (16 atoms, 441 k-points): 45 s on 4 vCPUs (AMD EPYC)."]}}